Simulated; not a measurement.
{"molecule": "InBr3", "what": "The cross section and rate for the ionisation of indium tribromide by electrons, with its polarisability, in the gas", "formula": "Br3In", "about": "Each species is calculated as one molecule in vacuum, in its lowest form found. Molecules are chosen to fill series, and some have never been made.", "series": ["The ions of MBr3, in the gas", "The ions of InBr2X, in the gas", "The ions of InX3, in the gas", "The ions of InH₃₋ₙBrₙ, in the gas", "The ions of InMe₃₋ₙBrₙ, in the gas", "The ions of InF₃₋ₙBrₙ, in the gas", "The ions of InCl₃₋ₙBrₙ, in the gas", "The ions of InBrₙ, in the gas", "The ions of InBr₃₋ₙIₙ, in the gas"], "method": {"structure": "The lowest form found of the neutral, a singlet, from starts that the learned potential OrbMol-v2 proposed. It was relaxed in ωB97X-D3(BJ), in PySCF.", "cross_section": "The binary-encounter-Bethe (BEB) model of Kim and Rudd (Phys. Rev. A 50, 3954), a formula with no fitted constant, on the binding and kinetic energies of Hartree–Fock orbitals from PySCF 2.15.1. Those are in def2-TZVP. The level with the largest share (48%) of the orbital that ωB97X-D3(BJ)'s ion lacks is moved to ωB97M-V's vertical ionisation energy, as is any that lies above that, and the others keep Hartree–Fock's energies, which are often too deep. The rates depend strongly on those levels, so they're rougher than the peak. It's the total over all the ions that a collision gives, but leaves out excitation followed by autoionisation. Orbitals of like energies are listed together. Atoms beyond Ne have that basis uncontracted, and SBKJC core potentials, after Huo and Kim (Chem. Phys. Lett. 319, 576). Ionisation from those cores is left out.", "on_G₀W₀'s_levels": "The same sum, on ωB97X-D3(BJ)'s orbitals in that basis, with their binding energies from PySCF's G₀W₀ (density-fitted, by analytic continuation), and with no level moved. Each estimates a band of the photoelectron spectrum, without spin–orbit coupling, though beyond about 20 eV a real band often breaks up into satellites. Levels that DFT puts deeper than 40 eV only keep DFT's energies, and are marked so. A level's make-up is Löwdin's, in the free atoms' orbitals.", "dipole_and_polarisability": "ωB97M-V without its VV10 term, in PySCF, with all electrons in x2c-TZVPPall and diffuse functions. The polarisability is the electronic part alone, from the dipole in small static fields."}, "checks_against_measurements": ["On 13 measured peak cross sections of main-group molecules (etchants, CO2 and halides of Si, Ga, Ge and Sn), BEB on Hartree–Fock's levels is off by a mean of 1.54 Å² (20.6%), and it misses the limits that were set beforehand (20% in values, 50% in their differences, and 85% of those with the right sign). Its mean signed error is -9.8%, and its largest is 3.71 Å². Its differences between related molecules are 38% off, and 10 of the 11 that are clearly not zero have the right sign. On those 13, BEB on G₀W₀'s levels is off by 22.7%, and misses the limits too. On 7 more (alcohols, oxides of nitrogen and C2H2), which are too few to judge, the two are off by 12.5% and 20.6%, or 16.1% and 19.5% with a rough value for SiMe4.", "The rates, and the cross sections away from the peak, aren't checked.", "On 240 measured photoelectron bands up to 20 eV, of 50 small closed-shell molecules with no metal (matched in order), G₀W₀ is off by a mean of 0.24 eV (1.6%) and at most 1.0 eV, which passes the limit of 3% that was set beforehand. On 58 measured first bands of closed shells, many with heavy atoms, G₀W₀ is off by a mean of 0.15 eV (1.3%) and at most 0.5 eV, which passes the limit of 3% that was set beforehand. Radicals' aren't checked.", "On 16 measured polarisabilities (of hydrides, halides, three metallocenes and OsO4), ωB97M-V is off by a mean of 0.31 Å³ (3.6%), which passes the limit of 6% that was set beforehand, as do its trends. It had no case like this one, so this counts as unchecked."], "vertical_ionisation_energy_eV": {"ωB97M-V": 10.83, "PBE0-D3(BJ)": 10.4, "r²SCAN-D4": 10.13, "B2GP-PLYP-D3(BJ)": 10.82, "CCSD(T)": 10.89}, "Hartree–Fock_orbitals_[binding_eV,kinetic_eV,electrons]": [[11.7, 18.4, 6], [11.7, 20.8, 4, "moved to the ionisation energy"], [12.3, 16.5, 2], [13.1, 18.7, 4], [15.6, 18.4, 2], [27.8, 29.5, 6], [30.3, 122.9, 4], [30.7, 105.9, 6], [99.8, 89.6, 6], [147.0, 59.7, 2]], "BEB_cross_section_Å²": {"12 eV": 0.423, "15 eV": 2.95, "20 eV": 6.92, "30 eV": 11.4, "50 eV": 14.6, "70 eV": 15.0, "100 eV": 14.2, "200 eV": 10.9, "500 eV": 6.35, "1000 eV": 3.85}, "its_peak": {"eV": 65, "Å²": 15.0}, "BEB_rate_coefficient_for_Maxwellian_electrons_m³_per_s": {"kT = 2 eV": {"value": 3.9e-16, "with_the_methods'_highest_and_lowest_ionisation_energies": [3.8e-16, 4.9e-16]}, "kT = 3 eV": {"value": 3.5e-15, "with_the_methods'_highest_and_lowest_ionisation_energies": [3.5e-15, 4.1e-15]}, "kT = 5 eV": {"value": 2.4e-14, "with_the_methods'_highest_and_lowest_ionisation_energies": [2.3e-14, 2.6e-14]}, "kT = 10 eV": {"value": 1.2e-13, "with_the_methods'_highest_and_lowest_ionisation_energies": [1.2e-13, 1.2e-13]}}, "on_G₀W₀'s_levels": {"G₀W₀_levels_[binding_eV,kinetic_eV,electrons,make-up]": [[11.1, 18.8, 6, "99% Br 4p"], [11.1, 21.3, 4, "98% Br 4p"], [11.7, 16.6, 2, "86% Br 4p"], [12.4, 19.2, 4, "86% Br 4p"], [14.9, 19.2, 2, "57% Br 4p, 33% In 5s"], [23.9, 49.3, 4, "62% Br 4s, 29% In 4d"], [24.4, 50.4, 2, "60% Br 4s, 31% In 4d"], [26.4, 84.2, 6, "69% In 4d, 26% Br 4s"], [26.4, 121.4, 4, "100% In 4d"], [87.3, 89.8, 6, "100% In 4p", "DFT's"], [130.4, 60.5, 2, "100% In 4s", "DFT's"]], "BEB_cross_section_Å²": {"12 eV": 0.633, "15 eV": 3.51, "20 eV": 7.69, "30 eV": 12.5, "50 eV": 15.9, "70 eV": 16.2, "100 eV": 15.3, "200 eV": 11.8, "500 eV": 6.85, "1000 eV": 4.15}, "its_peak": {"eV": 64, "Å²": 16.2}, "BEB_rate_coefficient_for_Maxwellian_electrons_m³_per_s": {"kT = 2 eV": 4.7e-16, "kT = 3 eV": 4.1e-15, "kT = 5 eV": 2.7e-14, "kT = 10 eV": 1.3e-13}, "agreement": "Its first level, at 10.99 eV, is within 1% of ωB97M-V's vertical ionisation energy without its spin–orbit shift. Its peak is 8% above that on Hartree–Fock's levels, and its rate at kT = 3 eV is 17% above theirs."}, "in_ωB97M-V": {"dipole_moment_D": 0.01, "mean_polarisability_Å³": 15.2}, "atoms_in_ωB97X-D3(BJ)_Å": "In 0.000 0.000 0.000; Br 0.646 -1.482 -1.797; Br -0.029 2.392 -0.353; Br -0.609 -0.908 2.157", "run_times": ["ωB97X-D3(BJ) relaxations of a neutral species, with its vibrations, and its single points in four functionals and with spin–orbit coupling, and its ions at that structure, its Hartree–Fock orbitals and its dipole in small fields, in PySCF (4 atoms): 373 s on 8 vCPUs (AMD EPYC).", "ωB97X-D3(BJ) single points of a neutral and its cation, with the neutral's Hartree–Fock orbitals and G0W0 levels, in PySCF (4 atoms): 84 s on 4 vCPUs (AMD EPYC)."]}